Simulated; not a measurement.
{"step": "CHOH* → COH* + H*", "face": "NiAl(100)", "about": "Part of a network of reactions for the thermal atomic layer deposition of NiAl on itself. The slab was cut from the crystal at rev-vdW-DF2's lattice (a = 2.881 Å), and is 8.6 Å thick, with its lowest 57% of atoms held and Al outermost. In rev-vdW-DF2 its surface energy is 26% above that of the lowest face that was tried, (110), at chemical potentials midway between those of the film's equilibria with its two neighbouring solids. In rev-vdW-DF2's tests of this slab with Cl, CO and an adatom, a finer k-mesh than the energies' moved an energy of adsorption by up to 0.02 eV (1.4%), a wider cell (where the site was the same) by 0.007 eV (0.4%), and more held layers by 0.03 eV (1.9%), where the percentages are of those energies' mean size.", "method": "Plane-wave PAW DFT in our DFT code. rev-vdW-DF2 made the structures and vibrations, from starts that learned potentials proposed, and r²SCAN+rVV10, optB88-vdW and RPBE are single points on those structures. optB88-vdW is close kin to rev-vdW-DF2, so their agreement shows little, and RPBE has no dispersion, so it binds large fragments too weakly. A star marks what is adsorbed. Each fragment is alone in its cell on a clean face, where a film that grows is crowded and rough. Energies are electronic, with no zero-point energy unless they say so. The slab is Al48Ni36, with its lowest 48 atoms held, in a cell of 1.00 nm² by 25 Å, with a dipole correction. Its k-mesh is 2×2 shifted for structures and 3×3 shifted for energies, which are extrapolated from a Gaussian smearing of 0.2 eV. Each energy had a search for lower electronic states. rev-vdW-DF2's also tested for a magnet, and the other methods have spin only where it found one. Wavenumbers are with the slab held still, so by the reduced mass the stretch of a bond to one of its atoms is too low, by up to about half where that atom is much the lighter. Reactants and products are each at their lowest found, and apart, from runs that aren't among those timed here. Atoms count as bonded within 1.22 times the sum of their covalent radii plus 0.1 Å, and hollows of different stacking aren't told apart.", "search": "The learned potential PET-MAD began 18 scans and 40 guesses with the bonds half made, and refined the lowest, which it also tried at 24 other places. Another learned potential climbed from 32 copies of the lowest tops. DFT tried 1 of the lowest paths, and a lower one may exist. Moves between sites and conformers are taken to be faster than the step. One calculator jumped between all these structures, which is the likely cause of any warning on its trajectory's energy.", "known_errors": ["Against 15 barriers of small molecules on Ru, Rh, Ir and NiAl, derived from measurements (three are those of functionals that match molecular beams, one of them RPBE), the mean absolute error was 0.41 eV (46% of the mean size) in rev-vdW-DF2, 0.50 (55%) in r²SCAN+rVV10, 0.35 (39%) in optB88-vdW and 0.16 (18%) in RPBE. On average rev-vdW-DF2 put the 7 from the gas 0.56 eV (77%) too low, the 5 splittings on the surface 0.29 eV (31%) too low and the 3 recombinations 0.28 eV (22%) too high. In rev-vdW-DF2, 29 differences between them of over 0.2 eV (0.87 on average) were 58% off, and 86% had the right sign. So rev-vdW-DF2 missed our pass mark (0.2 eV and 25%, with differences under 50% off and 85% right in sign). RPBE met it. Trends between faces are barely tested. No measured case had a halogen, a precursor or a large ligand, or was on Mo or a silicide.", "A random 162 steps were searched again on PET-MAD alone, about three times as hard and from another seed. In rev-vdW-DF2 its top was over 0.1 eV lower (about 14% of a typical barrier) in 24, and that much higher in 11. Only 10 of the lower ones were converged saddles that lead to the products, and those were at most 0.5 eV lower.", "As a test of the program alone, VASP made r²SCAN+rVV10 single points on the same structures for 1099 steps of smaller fragments without spin. Its barriers differed from our DFT code's by a mean 0.004 eV (0.6% of their mean size), and by at most 0.03."], "outcome": "The top is a saddle that was converged on DFT's forces, with a negative curvature along its mode. DFT relaxations from its two sides gave the structures before and after it. Those could stop at 0.05 eV/Å, so either may be a shelf and no true minimum.", "top_above_the_reactants_eV": {"rev-vdW-DF2": 1.37, "r²SCAN+rVV10": 1.49, "optB88-vdW": 1.41, "RPBE": 1.28, "range": "0.21 eV, 15% of their mean size (0.12 eV without RPBE)"}, "reaction_energy_eV": {"rev-vdW-DF2": 0.37, "r²SCAN+rVV10": 0.46, "optB88-vdW": 0.36, "RPBE": 0.21, "range": "0.25 eV, 71% of their mean size (0.10 eV without RPBE)", "signs": "agree"}, "rates": {"about": "By transition-state theory, at kT/h over the highest in free energy of the top and the two sides, with no tunnelling, diffusion or count of equivalent paths. Where two fragments meet, a constant is per site, and is to be multiplied by both coverages. The adsorbate's atoms vibrate harmonically on a rigid slab, with imaginary modes and those under 50 cm⁻¹ raised to that, which understates the entropy of what is loosely bound.", "°C": [200, 300, 400], "forward": {"rev-vdW-DF2_zero_point_change_to_the_top_eV": -0.16, "rev-vdW-DF2_prefactor_over_the_top_at_300_°C_per_s": "3.0e+13", "log10_rate_constant_per_s": {"rev-vdW-DF2": [0.5, 2.8, 4.5], "r²SCAN+rVV10": [-0.7, 1.8, 3.6], "optB88-vdW": [0.1, 2.5, 4.2], "RPBE": [1.5, 3.7, 5.2], "range": [2.2, 1.9, 1.6], "range_without_RPBE": [1.2, 1.0, 0.9]}}, "backward": {"rev-vdW-DF2_zero_point_change_to_the_top_eV": -0.01, "rev-vdW-DF2_prefactor_over_the_top_at_300_°C_per_s": "2.7e+12", "log10_rate_constant_per_s": {"rev-vdW-DF2": [1.9, 3.7, 5.0], "r²SCAN+rVV10": [1.6, 3.5, 4.8], "optB88-vdW": [1.3, 3.3, 4.6], "RPBE": [1.1, 3.1, 4.5], "range": [0.8, 0.6, 0.5], "range_without_RPBE": [0.6, 0.4, 0.4]}}}, "in_rev-vdW-DF2": {"apart": {"CHOH*": "C to 2 Al; O to 1 Al", "COH*": "C to 4 Al", "H*": "H to 1 Al"}, "along_the_path": {"before": {"eV_against_the_top_on_the_structures_mesh": -1.35, "parting_C1–H2_Å": 1.1, "bonded": "C to 2 Al; O to 1 Al"}, "top": {"eV_against_the_top_on_the_structures_mesh": 0.0, "parting_C1–H2_Å": 1.79, "bonded": "C to 2 Al; H to 1 Al"}, "after": {"eV_against_the_top_on_the_structures_mesh": -0.58, "parting_C1–H2_Å": 3.04, "bonded": "C to 2 Al; H to 1 Al"}}, "at_the_top": {"bonds_to_the_slab_Å": {"C1–Al(s)": [2.02, 2.05], "H2–Al(s)": [1.75]}, "own_bonds_Å": {"C1–O3": 1.34, "O3–H4": 0.98}, "bader_charge_e": -1.6, "bader_charges_e": {"C1": -0.53, "H2": -0.55, "O3": -1.08, "H4": 0.55}, "work_function_eV": {"clean": 4.22, "with_it": 4.0}, "largest_move_of_a_slab_atom_Å": 0.21, "wavenumbers_cm-1": "827i 100 159 302 401 416 511 544 1155 1261 1280 3492", "structure_Å": "C1 0.00 0.00 1.49; H2 1.70 -0.56 1.41; O3 -0.23 0.10 2.80; H4 0.16 0.92 3.17; Al(s) 0.44 1.28 0.00; Al(s) -1.02 -1.09 0.08; Al(s) 2.77 -0.38 0.04"}}, "run_times": ["a search for a fragment's poses with the learned potential PET-MAD (88 atoms): 244 s on 16 vCPUs (Intel Xeon).", "a search for a step's saddles with the learned potential PET-MAD (88 atoms): 2,462 s on 16 vCPUs (Intel Xeon).", "rev-vdW-DF2 search for a saddle and its ends in our DFT code, with the learned potential PET-MAD choosing the steps (88 atoms): 863 s on 16 vCPUs (AMD EPYC).", "rev-vdW-DF2 relaxation of a slab in our DFT code (84 atoms): 53 s on 16 vCPUs (Intel Xeon).", "rev-vdW-DF2 single point on a slab in our DFT code, with a search for lower electronic states, 3 runs (84 to 88 atoms): 25 to 516 s each on 16 vCPUs (AMD EPYC, Intel Xeon).", "r²SCAN+rVV10 single point on a slab in our DFT code, with a search for lower electronic states, 2 runs (84 to 88 atoms): 103 to 214 s each on 16 vCPUs (AMD EPYC, Intel Xeon).", "optB88-vdW single point on a slab in our DFT code, with a search for lower electronic states, 2 runs (84 to 88 atoms): 37 to 188 s each on 16 vCPUs (AMD EPYC, Intel Xeon).", "RPBE single point on a slab in our DFT code, with a search for lower electronic states, 2 runs (84 to 88 atoms): 30 to 58 s each on 16 vCPUs (AMD EPYC, Intel Xeon).", "searches for saddles and their ends with a learned potential, and not DFT (88 atoms): 18 s on one shared H100.", "rev-vdW-DF2 force constants of an adsorbate by finite differences in our DFT code (88 atoms): 367 s on 16 vCPUs (Intel Xeon)."]}